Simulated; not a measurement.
{"subject": "Diffusion of one Co adatom on Zr(0001)", "series": ["Adatoms on Zr(0001), in which the adatom changes", "Co adatoms on metals' close-packed faces, in which the substrate's metal changes"], "substrate": "The cell has Zr₆₄ and one adatom, in 12.74 × 12.74 Å at 60°, and is 22.8 Å high. It was cut from the hcp crystal (a = 3.185 Å in PBEsol, and r²SCAN+rVV10's c/a of 1.589), with close-packed rows along x, and its lowest 32 atoms are held. The clean slab was relaxed in each semilocal method, also from one random shake, which found nothing lower by over 0.02 eV. No other reconstruction was tried, whatever the real face does.", "method": {"PBEsol": "Plane-wave PAW in the DFT code, with a cutoff of 420 eV (the middle of a smooth one), 3 × 3 k-points centred on Γ, Gaussian smearing of 0.15 eV extrapolated to zero, and a dipole correction. Sites and saddles were run without spin, unless a test of each found a lower magnetic state. Each site and saddle is converged to 0.03 eV/Å on DFT's own forces, and each saddle's DFT curvature along its path is negative or nearly zero, unless a doubt says otherwise. Forces had an SCF tolerance of 1e-6 eV an atom, which is looser than the default. Each energy had the default, and the program's search for lower electronic states. In a magnetic slab that search keeps the order of the slab's moments.", "r²SCAN+rVV10": "Converged in the same way at its own lattice constant (+1.5%), with a cutoff of 510 eV. Its points began at PBEsol's, and it had no search of its own for other sites or paths.", "RPBE": "Converged in the same way at its own lattice constant (+2.4%), with a cutoff of 420 eV. Its points began at PBEsol's, and it had no search of its own for other sites or paths.", "search": "The learned potential PET-OMat-S v1.0.0 and then PET-OMAD-S v1.0.0, corrected to this case's 15 PBEsol points, proposed the structures. From 6 unlike places it found 1 site and traced 1 path between sites. Exchange with the surface's atoms isn't covered. Every energy here is DFT's, but which sites a saddle joins, and the stability of each point in other directions, rest on that corrected potential.", "left_out": "The energies have no zero-point or thermal part, and no spin–orbit coupling. The cell is neutral, and the surface has no defects but those named."}, "known_errors": ["Against 87 measured barriers on flat faces, mostly of metals, r²SCAN+rVV10's median error is 26% (0.08 eV), more often too high than too low, which misses our mark of 20%. Between cases that share an adatom or a substrate and differ by over 0.1 eV, it has the right order in 169 of 186 pairs, with a mean error of 47% of the mean difference. The measurements have errors too, and those of different laboratories sometimes differ severalfold. On the 67 that all three have, the median errors are 25% in r²SCAN+rVV10, 26% in PBEsol and 19% in RPBE.", "Against 26 measured adsorption energies of metal atoms, nearly all on metals, r²SCAN+rVV10's median error is 26% (0.53 eV; always guessing the measured median gives 15%), and it binds too strongly in 21. That misses our mark of 10%.", "A harder search from other starts, begun on another potential, was made for 24 random cases of this sort. It changed none of 31 barriers by over 0.03 eV, and 2 more had a value in only one of the searches. Rearranged structures are only met by chance, and it met one over 0.1 eV below the usual search's lowest in 1 of those cases. In one its lowest site was 1.6 eV (20%) higher.", "In 15 random cases on flat metals, two more layers with a finer k-mesh and more vacuum changed barriers by a mean of 0.01 eV (2% of their mean size) and at most 0.03 eV, and adsorption energies by a mean of 0.04 eV (1% or less of their mean size) and at most 0.14 eV. In 1 case the larger cell gave no barrier. In one more the two cells' lowest sites were unlike structures, 2.8 eV apart.", "In 11 random cases on flat metals, a wider cell changed barriers by a mean of 0.01 eV (3% of their mean size) and at most 0.07 eV, and adsorption energies by a mean of 0.04 eV (1% of their mean size) and at most 0.11 eV. In one more the two cells' lowest sites were unlike structures, 1.1 eV apart."], "meanings": "An adsorption energy is from the clean slab and the free atom, and is negative where the atom binds. A barrier for hopping is the highest saddle on the lowest route that was found from the adatom's lowest site to a copy of it, less that site's energy. A structure counts as rearranged, and not as a site, if an atom of the slab has left its place, or if the adatom lies over 2 Å below where it would touch the slab from above (by covalent radii).", "doubts": ["Some of these results are doubtful; see the notes after them."], "energies_eV": {"barrier for hopping, in the easiest direction": {"PBEsol": 0.386, "r²SCAN+rVV10": 0.156, "RPBE": 0.312}, "adsorption energy": {"PBEsol": -5.549, "r²SCAN+rVV10": -4.199, "RPBE": -4.242}, "adsorption energy in the rearranged structure": {"PBEsol": -6.377}}, "agreement_between_methods": ["The barrier for hopping spans 0.230 eV among these 3 methods, or 81% of their mean size.", "The adsorption energy spans 1.350 eV among these 3 methods, or 29% of their mean size.", "They agree on the sign of each energy that more than one of them gives."], "rates_per_second": {"about": "At 25, 100, 250 and 400 °C, for crossing one copy of that saddle from the site that its barrier counts from, by transition-state theory with no tunnelling or recrossing. Every method takes PBEsol's prefactors, which treat the adatom alone, on a held slab, as a quantum harmonic oscillator. The prefactors haven't been checked against measurements, and an error of 0.1 eV in a barrier changes a rate 49-fold at 25 °C and 5.6-fold at 400 °C.", "hopping, in the easiest direction": {"prefactor": "3.7e12, 3.7e12, 3.7e12, 3.7e12 (from vibrations of 3.3, 3.3 and 7.0 THz at the site, and 3.2 and 6.5 THz across the saddle)", "note": "The barrier is under 3 kT from 400 °C in r²SCAN+rVV10. The motion is then no longer by separate hops, and the rate is only a scale.", "PBEsol": "1.1e6, 2.3e7, 7.0e8, 4.7e9", "r²SCAN+rVV10": "8.6e9, 2.9e10, 1.2e11, 2.5e11", "RPBE": "2.0e7, 2.3e8, 3.6e9, 1.7e10", "fastest_over_slowest": "7.7e3, 1.3e3, 1.6e2, 53"}}, "routes_in_PBEsol": {"barrier for hopping, in the easiest direction": "Routes of this height span the whole plane. On the corrected potential one of them has 1 move, of 3.2 Å, and advances by (3.2, 0.0) Å."}, "sites_and_saddles_in_PBEsol": {"lowest site": {"place": "an fcc hollow (above no atom of the second layer)", "nearest_neighbours_A": "3 Zr at 2.41", "height_over_the_clean_slab's_outermost_atom_A": 1.58, "most_displaced_atom_of_the_slab": "Zr, by 0.08 Å", "adatom's_Hirshfeld_moment_muB": 0.0, "change_in_the_work_function_eV": -0.04, "atoms_around_the_adatom_A": "Co 0.00 0.00 0.00; Zr -1.55 0.90 -1.61; Zr 1.56 0.90 -1.61; Zr 0.00 -1.80 -1.61; Zr 0.00 3.64 -1.52; Zr -3.15 -1.82 -1.53; Zr 3.16 -1.82 -1.53"}, "saddle of the hop": {"energy_over_the_lowest_site_eV": 0.386, "place": "0.3 Å from an hcp hollow (above an atom of the second layer)", "nearest_neighbours_A": "1 Zr at 2.34, 2 Zr at 2.48", "height_over_the_clean_slab's_outermost_atom_A": 1.61, "most_displaced_atom_of_the_slab": "Zr, by 0.15 Å", "adatom's_Hirshfeld_moment_muB": 0.0, "change_in_the_work_function_eV": -0.03, "adatom's_rough_share_of_the_motion_along_the_path": 0.71, "atoms_around_the_adatom_A": "Co 0.00 0.00 0.00; Zr 0.00 1.54 -1.77; Zr 1.52 -1.20 -1.55; Zr -1.52 -1.20 -1.55; Zr 3.17 1.55 -1.50; Zr -3.17 1.56 -1.50; Zr 0.00 -0.35 -4.14"}, "rearranged structure": {"energy_over_the_lowest_site_eV": -0.827, "place": "beneath the surface", "nearest_neighbours_A": "1 Zr at 2.38, 2 Zr at 2.44, 2 Zr at 2.53", "height_over_the_clean_slab's_outermost_atom_A": -0.66, "most_displaced_atom_of_the_slab": "Zr, by 1.18 Å, with its neighbours 1 Co at 2.38, 2 Zr at 3.03, 2 Zr at 3.04, 1 Zr at 3.19 Å", "adatom's_Hirshfeld_moment_muB": 0.0, "change_in_the_work_function_eV": -0.21, "atoms_around_the_adatom_A": "Co 0.00 0.00 0.00; Zr 0.00 -1.67 1.70; Zr 1.60 1.69 0.73; Zr -1.60 1.69 0.73; Zr -1.62 -0.17 -1.94; Zr 1.62 -0.17 -1.94; Zr 0.00 -2.69 -1.33; Zr 0.00 2.55 -1.67; Zr -2.79 -1.22 0.57; Zr 2.79 -1.22 0.57"}}, "clean_surface": {"work_function_eV": {"PBEsol": 4.28, "r²SCAN+rVV10": 4.06, "RPBE": 4.03}, "top_layer's_d_band_centre_from_the_Fermi_level_eV": {"PBEsol": {"Zr": 1.35}}, "largest_Hirshfeld_moment_of_an_atom_muB": {"PBEsol": 0.0, "r²SCAN+rVV10": 1.06, "RPBE": 0.62}}, "free_atom": {"moment_muB": {"PBEsol": 3.0, "r²SCAN+rVV10": 3.0, "RPBE": 3.0}}, "notes_on_the_results": {"doubts": ["The search met a structure in which the atom has gone beneath the surface, or displaced or reacted with its atoms, and which is 0.83 eV lower in PBEsol. So any barriers are those of a metastable adatom, and the barrier to that structure, which wasn't calculated, may be lower.", "For the lowest site, saddle of the hop and clean slab, the program warned in RPBE that it couldn't confirm the electronic state as the lowest.", "The methods give the adatom unlike spins at its lowest site, with 0.0 μB in PBEsol, 1.4 μB in r²SCAN+rVV10 and 0.0 μB in RPBE.", "The clean slab is magnetic in r²SCAN+rVV10 (up to 1.06 μB on an atom) and RPBE (up to 0.62 μB on an atom), but not in PBEsol. That magnetism may be an error of the functional, which its values then carry."]}, "run_times": ["r²SCAN+rVV10 relaxation of a bulk metal in the DFT code (2 atoms): 15 s on 8 vCPUs (AMD EPYC).", "r²SCAN+rVV10 relaxation of a clean slab (64 atoms): 4,417 s on 16 vCPUs (AMD EPYC).", "PBEsol relaxation of a bulk metal in the DFT code (2 atoms): 10 s on 8 vCPUs (AMD EPYC).", "PBEsol relaxation of a clean slab, 2 runs (64 atoms): 70 to 541 s each on 16 vCPUs (AMD EPYC).", "search for sites and paths on the learned potential PET-OMat-S v1.0.0 (65 atoms): 76 s on 8 vCPUs (AMD EPYC).", "PBEsol single points that steer the search in the DFT code, 3 runs (65 atoms): 127 to 314 s each on 16 vCPUs (AMD EPYC, Intel Xeon).", "search for sites and paths on the learned potential PET-OMAD-S v1.0.0, corrected to the DFT points so far, 5 runs (65 atoms): 78 to 206 s each on 8 vCPUs (AMD EPYC).", "PBEsol points that settle a minimum, and its search for lower states, in the DFT code (65 atoms): 780 s on 16 vCPUs (Intel Xeon).", "PBEsol points that settle a saddle, and its search for lower states, in the DFT code (65 atoms): 413 s on 16 vCPUs (AMD EPYC).", "PBEsol single point of a clean slab, with the search for lower states, in the DFT code (64 atoms): 431 s on 16 vCPUs (AMD EPYC).", "PBEsol states of a free atom in the DFT code (1 atoms): 26 s on 8 vCPUs (AMD EPYC).", "PBEsol single points for the adatom's vibrations in the DFT code, 2 runs (65 atoms): 143 to 444 s each on 16 vCPUs (AMD EPYC, Intel Xeon).", "r²SCAN+rVV10 single point of a clean slab, with the search for lower states, in the DFT code (64 atoms): 2,544 s on 16 vCPUs (AMD EPYC 9755).", "r²SCAN+rVV10 states of a free atom in the DFT code (1 atoms): 152 s on 8 vCPUs (AMD EPYC).", "r²SCAN+rVV10 points that settle a minimum, and its search for lower states, in the DFT code (65 atoms): 2,100 s on 16 vCPUs (AMD EPYC).", "r²SCAN+rVV10 points that settle a saddle, and its search for lower states, in the DFT code (65 atoms): 5,343 s on 16 vCPUs (Intel Xeon).", "RPBE relaxation of a bulk metal in the DFT code (2 atoms): 9 s on 8 vCPUs (AMD EPYC).", "RPBE relaxation of a clean slab, 2 runs (64 atoms): 153 to 916 s each on 16 vCPUs (Intel Xeon).", "RPBE single point of a clean slab, with the search for lower states, in the DFT code (64 atoms): 1,692 s on 16 vCPUs (Intel Xeon).", "RPBE states of a free atom in the DFT code (1 atoms): 30 s on 8 vCPUs (AMD EPYC).", "RPBE points that settle a minimum, and its search for lower states, in the DFT code (65 atoms): 1,224 s on 16 vCPUs (AMD EPYC).", "RPBE points that settle a saddle, and its search for lower states, in the DFT code (65 atoms): 1,256 s on 16 vCPUs (AMD EPYC).", "PBEsol points that settle a minimum, and its search for lower states, in the DFT code (65 atoms): 33 s on one H100."]}